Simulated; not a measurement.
{"formula": "Cs2Li2NpS4", "space_group": "C2/m", "property": "altermagnetism and spin splitting", "method": {"name": "r²SCAN+rVV10", "program": "dft", "known_error": "Its classing of a given order agreed with a second analysis for all 137 antiferromagnets in our tests, so it is as sure as the calculated order and structure."}, "notes": ["These values belong to the calculated collinear order, which may well not be the real one, and another order would have others.", "The values leave out spin–orbit coupling.", "The remaining notes are on the crystal's structure and ground state.", "A partly filled 5f shell has several states in r²SCAN, and a calculation can end in one that is up to 0.1 eV per atom above the lowest, with another gap and another ranking of the magnetic orders.", "The moments on neptunium are the spins alone, without the orbital moment, which opposes the spin and is usually as large or larger. The real moments on neptunium, and their order, may be quite different, or they may vanish.", "r²SCAN puts the filled 5f levels of neptunium too high and the empty ones too low, so the real gap may be much wider than r²SCAN's.", "With spin–orbit coupling a gap in r²SCAN+rVV10 is usually too narrow, so it needn't be nearer the real one than the gap without.", "r²SCAN+rVV10 can choose the wrong magnetic order, or give one to a crystal that really has none."], "values": {"is_altermagnet": false, "largest_spin_moment_within_a_sphere_μB": 2.93}, "structure": {"cell": {"a": 14.979, "b": 4.136, "c": 7.902, "beta": 108.66}, "sites": [["Cs", "4i", 0.1403, 0, 0.5621], ["Li", "4i", 0.3191, 0, 0.0151], ["Np", "2a", 0, 0, 0], ["S", "4i", 0.1885, 0, 0.1453], ["S", "4i", 0.4817, 0, 0.2159]], "relaxed_in": "r²SCAN+rVV10", "starting_structure": "a calculated one from the Alexandria database"}, "ground_state": {"method": "r²SCAN+rVV10", "program": "dft", "energy_above_hull_meV_per_atom": 0, "magnetic_order": "antiferromagnetic"}, "notes_on_the_results": {"notes": ["In the calculated order, spins are opposed in all of the Np–Np pairs at 4.14 Å. The real crystal's pattern can be another.", "It isn't an altermagnet, since a translation takes one spin's atoms to the other's, which makes the two spins' bands the same at every k-point. None of the orders that were searched is one."]}}